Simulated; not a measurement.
{"formula": "ZrVCo4", "space_group": "F-43m", "property": "electric field gradients and quadrupole couplings", "method": {"name": "r²SCAN", "program": "dft", "known_error": "In our tests on 74 crystals, none a known magnet or with a U, 83 quadrupole couplings lay typically 10% from the measured ones, but small ones can be far off, and in four salts with nearly degenerate d orbitals Fe's Mössbauer splittings were mostly 1.6 to 3 times too large."}, "notes": ["The gradients are for atoms at rest. Vzz is the tensor's principal value of largest size. A coupling is the size of eQVzz/h, for the isotope's tabulated quadrupole moment Q (Stone, IAEA, INDC(NDS)-0833, 2021).", "The gradients are those of the magnetic state, whose order, uneven filling of the orbitals or slight distortion can give a site a gradient or an asymmetry that the structure's symmetry forbids. Where it makes a site's atoms differ, the largest is given. An NQR line leaves out the hyperfine field of that order, which would split it.", "The remaining notes are on the crystal's structure and ground state.", "r²SCAN puts the magnetic metals Cr, Fe and Co too low in energy beside many of their compounds, so one that has been made can seem unstable, most of all where that element is among its competing phases.", "r²SCAN can give a metal moments that are too large, or that the real one lacks, and can choose the wrong order."], "values": {"sites": {"Zr": {"Vzz_1e21_V_per_m2": 0.0}, "V": {"Vzz_1e21_V_per_m2": 0.0}, "Co": {"Vzz_1e21_V_per_m2": -3.14, "asymmetry": 0.0, "Vzz_axis": "along ⟨111⟩", "isotope": "59Co", "quadrupole_coupling_size_MHz": 31.9, "highest_NQR_line_MHz": 6.83}}}, "structure": {"cell": {"a": 6.788}, "sites": [["Zr", "4a", 0, 0, 0], ["V", "4c", 0.25, 0.25, 0.25], ["Co", "16e", 0.6244, 0.6244, 0.6244]], "relaxed_in": "r²SCAN", "starting_structure": "a calculated one from the Alexandria database"}, "ground_state": {"method": "r²SCAN", "program": "dft", "energy_above_hull_meV_per_atom": 89, "magnetic_order": "ferromagnetic"}, "notes_on_the_results": {"notes": ["Among the atoms of Co, Vzz lies along 4 different directions.", "By Löwdin's projections, Co's d orbitals hold 7.80 electrons, and dxy + dx²−y² − (dxz + dyz)/2 − dz² is +0.03, with z along the axis of Vzz. These counts move charge from anions to cations, so they compare only between sites with like neighbours, and to about 0.03 electron. A positive imbalance makes Vzz more positive, but uneven p orbitals, which aren't counted, often outweigh it."]}, "run_times": {"this_property": ["r²SCAN single point with electric field gradients (6 atoms, 17×17×17 k-mesh, spin-polarised): 41 s on 16 vCPUs (Intel Xeon).", "r²SCAN single point with electric field gradients (6 atoms, 13×13×13 k-mesh, spin-polarised): 1.9 min on 4 vCPUs (Intel Xeon).", "r²SCAN single point (6 atoms, 11×11×11 k-mesh, spin-polarised): 89 s on 4 vCPUs (Intel Xeon).", "Together these used 25 vCPU-minutes."]}}